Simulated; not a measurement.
{"material": "amorphous SiO₂/largely crystalline HfO₂ with an oxide layer of 75% Pm and 25% Lu", "family": "dipole layers between amorphous silica and largely crystalline hafnia", "design": {"dopant": "Pm", "codopant": "Lu", "share": 25}, "added_cations_1e14_per_cm2": {"Lu": 1.81, "Pm": 5.44}, "method": "Learned potentials made this structure. NEP89 quenched the two films, and PET-MAD relaxed them, and then, with every mass set to 25 u, melted the middle of the stack at 5000 K, held it at 3200 K for 4.5 ps, cooled it to 1400 K in 9 ps and then to 100 K, and relaxed it. r²SCAN in our DFT code at 500 eV (PAW, Γ point, dipole correction) then relaxed it for up to 12 steps, towards 0.12 eV/Å. Atoms tagged 0 stayed where the potentials put them, and those tagged 2 moved as one body. The undoped stacks' and crystalline oxides' values were calculated beforehand in our DFT code, with the same PAW files. A threshold shift is the vacuum step of a blank, which is the same stack with a layer of HfO₂, less this stack's. The learned potential is poor for open 4f shells, so it melted La in place of Pm, and only the DFT relaxation tells the two apart. There Pm is trivalent, with its 4f electrons held in the core, so their levels are left out of the gap.", "check_against_measurements": "This method missed its check: for six elements, differences between mean shifts were 0.32 V off, where 0.25 was allowed and predicting no change gives 0.44. That supports a large change's direction, and not its size. The other quantities are unchecked. No measured shift was compared for Lu. No measured shift was compared for Pm.", "limits": "There is no silicon channel, gate metal or fixed charge, and the layer was put at the interface by hand. The potentials have no explicit long-range electrostatics. PET-MAD's energies favour large dipoles more than r²SCAN's do, so it probably exaggerates differences between layers. The slab's free faces can set its gap. The melt's height is fixed by an assumed volume for each oxide, which the added thickness mostly repeats.", "note": "This is one small glass. Its step scatters from glass to glass by 0.6 to 1.2 V, depending on the layer, so only the mean of many is a prediction. A state's shares are as our DFT code divides it among the atoms, and another division would give other shares.", "caution": "Some of these results are doubtful; see the notes after them.", "zero_of_the_shifts": "The blank only adds HfO₂ to HfO₂, which should shift nothing, yet its vacuum step lies 0.26 ± 0.05 V from that of the stack with no layer, for an unknown cause. So the zero of these shifts is unsure by about that much, and those from the blank were mostly more negative than the measured ones.", "threshold_shift_of_all_cells_V": {"mean": -0.465, "standard_error": 0.071, "cells": 128, "mean_from_the_stack_with_no_layer": -0.201}, "r2SCAN": {"vacuum_step_hafnia_less_silica_eV": -0.861, "slab_gap_eV": 3.801, "highest_filled_state_shares": {"O": 0.93, "Si": 0.01, "Hf": 0.01, "Lu": 0.0, "Pm": 0.06}, "lowest_empty_state_shares": {"O": 0.4, "Si": 0.0, "Hf": 0.6, "Lu": 0.0, "Pm": 0.0}, "threshold_shift_V": -0.663, "largest_force_left_eV_per_angstrom": 0.1, "dopants": {"Lu": {"effective_coordination_number": 5.06, "oxygen_bond_angstrom": 2.199, "share_of_its_oxygens_on_Si": 0.45, "share_of_its_oxygens_on_Hf": 0.64}, "Pm": {"effective_coordination_number": 4.71, "oxygen_bond_angstrom": 2.337, "share_of_its_oxygens_on_Si": 0.56, "share_of_its_oxygens_on_Hf": 0.48}}, "Si_O_Si_bridges": 41, "oxygens_on_one_Si": 14, "O_O_bonds": 0}, "structure_from_the_learned_potentials": {"cell_angstrom": [10.5, 10.5, 29.0], "elements": "O Si Si O O O Si O O O O Si O Si Si O Si Si O O O Si Si O O O O O O O O O Si O O O Si Si O O O Si O O O O Si O Si O Si O O O O Si O O Si Si O O Si Si O O Si O Si O O O Hf O O Hf O O Hf O O O Hf Hf Hf O O Hf O O Hf O O Hf O O O Hf O O O O O O Hf Hf O O O O O O O O O O O Hf Hf O O O O O O Hf Hf O O Hf O O Hf Hf Hf O O O O Hf O Hf Hf Hf Lu O Pm Lu Pm Pm O O O O O Pm O O O Pm O Pm O O", "tags": "11011110011110101111101110110111100101000000001100000110011111001001000012212211222112212211122211111112211121121222122111212212221122222111122111111111111111111111", "positions_angstrom": [[1.374, 2.403, 9.448], [1.478, 7.834, 9.124], [0.545, 3.571, 8.671], [1.126, 2.935, 12.035], [10.308, 4.471, 9.767], [8.467, 6.413, 9.649], [4.537, 0.5, 11.265], [4.433, 6.752, 5.084], [5.133, 9.379, 5.58], [7.126, 5.381, 14.617], [4.942, 5.71, 9.282], [10.004, 5.999, 10.237], [1.594, 8.826, 13.031], [8.955, 9.348, 6.721], [7.04, 3.764, 14.096], [5.259, 4.156, 5.14], [6.982, 6.755, 13.677], [0.89, 9.34, 11.685], [5.925, 7.764, 14.275], [4.518, 9.512, 10.593], [4.27, 4.972, 11.7], [8.358, 6.497, 7.974], [1.783, 8.379, 14.584], [6.379, 3.625, 12.639], [5.585, 1.346, 10.286], [4.256, 7.725, 7.522], [0.145, 6.977, 9.09], [0.086, 6.162, 11.683], [6.817, 6.023, 7.898], [7.146, 0.143, 15.776], [6.582, 6.173, 12.133], [1.635, 8.785, 10.386], [6.304, 0.752, 9.006], [9.848, 2.943, 7.697], [9.446, 10.3, 7.935], [3.225, 8.994, 15.046], [4.066, 5.213, 5.518], [1.708, 1.862, 10.982], [5.896, 3.523, 7.551], [5.955, 1.586, 5.625], [10.474, 4.151, 5.408], [6.244, 3.152, 6.005], [1.408, 8.662, 7.758], [2.59, 8.597, 5.517], [10.284, 9.016, 5.795], [8.441, 7.936, 7.295], [5.832, 4.725, 11.583], [8.498, 7.397, 13.608], [6.064, 0.06, 6.239], [7.864, 3.404, 5.818], [1.165, 8.214, 6.225], [2.559, 4.74, 5.071], [1.379, 4.453, 7.574], [7.334, 9.986, 9.434], [7.565, 1.641, 8.474], [1.242, 4.994, 6.022], [0.971, 6.608, 6.054], [2.632, 6.695, 9.239], [8.658, 8.833, 12.821], [8.663, 0.578, 9.146], [4.92, 0.367, 12.805], [6.567, 4.27, 10.128], [9.262, 3.897, 6.482], [3.867, 6.323, 8.311], [0.671, 9.054, 15.644], [5.434, 0.229, 7.738], [4.122, 8.143, 5.924], [9.281, 1.127, 10.48], [6.134, 4.733, 8.612], [9.126, 5.378, 7.124], [7.634, 10.082, 6.082], [3.843, 5.244, 7.117], [6.072, 1.603, 16.709], [5.57, 7.663, 22.113], [5.569, 10.386, 21.919], [1.869, 5.115, 19.732], [9.07, 7.663, 22.111], [7.322, 5.177, 23.874], [8.77, 4.955, 19.799], [8.114, 2.878, 17.139], [9.072, 10.386, 21.92], [0.319, 2.736, 23.924], [9.07, 3.884, 23.501], [10.11, 2.585, 16.928], [9.13, 10.067, 15.991], [3.819, 5.177, 23.874], [9.068, 2.412, 22.111], [5.216, 4.364, 19.676], [3.819, 7.985, 23.926], [7.32, 2.735, 23.929], [9.026, 0.118, 19.737], [0.71, 6.702, 20.232], [7.406, 9.244, 19.457], [9.071, 9.133, 23.503], [0.321, 7.985, 23.926], [0.321, 10.428, 23.876], [5.688, 5.852, 18.355], [1.69, 8.763, 20.002], [5.256, 0.597, 18.158], [3.233, 3.567, 19.692], [7.63, 6.594, 20.219], [4.034, 8.735, 19.921], [10.274, 1.337, 15.419], [0.319, 5.178, 23.874], [2.071, 3.883, 23.5], [7.369, 7.6, 18.364], [3.82, 6.096, 20.215], [9.43, 0.576, 17.782], [7.32, 10.426, 23.876], [7.165, 3.893, 19.774], [8.5, 3.159, 14.051], [9.072, 5.137, 21.916], [0.153, 4.119, 19.362], [2.071, 10.386, 21.919], [5.571, 5.137, 21.918], [5.571, 2.412, 22.114], [7.259, 1.043, 20.328], [5.571, 3.884, 23.501], [7.32, 6.548, 22.4], [8.738, 8.314, 16.985], [8.542, 5.791, 17.91], [10.319, 9.117, 19.821], [2.071, 2.411, 22.111], [0.205, 1.372, 20.32], [3.82, 2.736, 23.927], [3.82, 1.297, 22.402], [4.045, 7.287, 18.512], [7.321, 7.985, 23.928], [2.069, 5.137, 21.918], [2.07, 9.133, 23.502], [0.395, 4.314, 16.367], [3.912, 1.134, 20.384], [0.319, 6.547, 22.4], [5.571, 9.133, 23.503], [0.319, 1.297, 22.401], [2.07, 7.663, 22.11], [3.82, 10.427, 23.877], [7.248, 9.083, 12.115], [2.84, 4.095, 14.414], [2.086, 1.794, 19.681], [2.096, 10.454, 19.012], [7.319, 1.297, 22.402], [3.82, 6.548, 22.4], [5.536, 10.234, 19.838], [6.937, 4.588, 16.942], [2.185, 8.122, 18.096], [2.506, 10.422, 16.805], [5.245, 9.791, 14.513], [6.198, 8.096, 10.448], [9.653, 1.698, 12.844], [1.635, 2.13, 17.682], [1.02, 0.46, 11.607], [9.834, 8.906, 11.684], [1.606, 6.791, 14.77], [6.111, 3.239, 15.315], [3.006, 3.77, 16.425], [5.305, 3.382, 17.806], [4.407, 1.006, 15.764], [5.582, 8.245, 17.68], [0.328, 6.614, 16.797], [9.065, 10.001, 13.877], [2.137, 5.114, 12.674], [3.252, 1.482, 11.033], [2.555, 5.66, 17.899]]}, "structure_after_r2SCAN": {"cell_angstrom": [10.5, 10.5, 29.0], "elements": "O Si Si O O O Si O O O O Si O Si Si O Si Si O O O Si Si O O O O O O O O O Si O O O Si Si O O O Si O O O O Si O Si O Si O O O O Si O O Si Si O O Si Si O O Si O Si O O O Hf O O Hf O O Hf O O O Hf Hf Hf O O Hf O O Hf O O Hf O O O Hf O O O O O O Hf Hf O O O O O O O O O O O Hf Hf O O O O O O Hf Hf O O Hf O O Hf Hf Hf O O O O Hf O Hf Hf Hf Lu O Pm Lu Pm Pm O O O O O Pm O O O Pm O Pm O O", "tags": "11011110011110101111101110110111100101000000001100000110011111001001000012212211222112212211122211111112211121121222122111212212221122222111122111111111111111111111", "positions_angstrom": [[1.355, 2.384, 9.433], [1.47, 7.795, 9.094], [0.545, 3.571, 8.671], [1.145, 2.82, 12.03], [10.287, 4.467, 9.747], [8.448, 6.395, 9.657], [4.512, 0.35, 11.175], [4.433, 6.752, 5.084], [5.133, 9.379, 5.58], [7.081, 5.254, 14.414], [4.978, 5.784, 9.284], [9.998, 5.986, 10.243], [1.54, 8.768, 12.932], [8.955, 9.348, 6.721], [6.968, 3.657, 13.854], [5.259, 4.156, 5.14], [6.916, 6.639, 13.504], [0.845, 9.269, 11.587], [5.902, 7.626, 14.195], [4.567, 9.404, 10.427], [4.033, 4.87, 11.514], [8.358, 6.497, 7.974], [1.736, 8.253, 14.446], [6.082, 3.558, 12.535], [5.591, 1.272, 10.312], [4.256, 7.725, 7.522], [0.109, 6.979, 9.086], [0.114, 6.112, 11.674], [6.817, 6.023, 7.898], [7.117, 0.011, 15.585], [6.372, 6.118, 11.986], [1.684, 8.748, 10.338], [6.297, 0.704, 9.017], [9.848, 2.943, 7.697], [9.446, 10.3, 7.935], [3.194, 8.796, 14.939], [4.066, 5.213, 5.518], [1.694, 1.766, 10.933], [5.896, 3.523, 7.551], [5.955, 1.586, 5.625], [10.474, 4.151, 5.408], [6.244, 3.152, 6.005], [1.408, 8.662, 7.758], [2.59, 8.597, 5.517], [10.284, 9.016, 5.795], [8.441, 7.936, 7.295], [5.606, 4.669, 11.475], [8.438, 7.255, 13.37], [6.064, 0.06, 6.239], [7.864, 3.404, 5.818], [1.165, 8.214, 6.225], [2.559, 4.74, 5.071], [1.379, 4.453, 7.574], [7.328, 9.92, 9.381], [7.553, 1.614, 8.51], [1.242, 4.994, 6.022], [0.971, 6.608, 6.054], [2.584, 6.624, 9.18], [8.613, 8.715, 12.629], [8.644, 0.536, 9.153], [4.822, 0.183, 12.723], [6.466, 4.186, 10.099], [9.262, 3.897, 6.482], [3.867, 6.323, 8.311], [0.661, 8.984, 15.491], [5.434, 0.229, 7.738], [4.122, 8.143, 5.924], [9.234, 1.062, 10.502], [6.134, 4.733, 8.612], [9.126, 5.378, 7.124], [7.634, 10.082, 6.082], [3.843, 5.244, 7.117], [6.019, 1.477, 16.467], [5.598, 7.55, 21.832], [5.597, 10.273, 21.638], [1.891, 4.984, 19.473], [9.098, 7.549, 21.83], [7.35, 5.064, 23.593], [8.801, 4.829, 19.516], [8.167, 2.761, 16.921], [9.1, 10.273, 21.639], [0.347, 2.623, 23.643], [9.098, 3.771, 23.22], [10.139, 2.471, 16.704], [9.105, 9.94, 15.784], [3.847, 5.064, 23.593], [9.096, 2.299, 21.83], [5.226, 4.27, 19.406], [3.847, 7.872, 23.645], [7.348, 2.622, 23.648], [9.054, -0.018, 19.478], [0.734, 6.566, 19.945], [7.447, 9.105, 19.197], [9.099, 9.02, 23.222], [0.349, 7.872, 23.644], [0.349, 10.314, 23.595], [5.725, 5.76, 18.09], [1.723, 8.633, 19.726], [5.324, 0.504, 17.968], [3.25, 3.436, 19.395], [7.666, 6.468, 19.946], [4.059, 8.583, 19.636], [10.246, 1.247, 15.158], [0.347, 5.064, 23.593], [2.099, 3.77, 23.22], [7.396, 7.469, 18.092], [3.84, 5.969, 19.921], [9.494, 0.448, 17.531], [7.348, 10.313, 23.595], [7.178, 3.795, 19.443], [8.43, 3.104, 13.645], [9.1, 5.024, 21.636], [0.186, 3.973, 19.103], [2.099, 10.272, 21.638], [5.599, 5.024, 21.637], [5.599, 2.299, 21.832], [7.302, 0.92, 20.059], [5.599, 3.77, 23.22], [7.348, 6.435, 22.119], [8.767, 8.18, 16.733], [8.611, 5.674, 17.641], [10.358, 8.992, 19.576], [2.099, 2.298, 21.83], [0.24, 1.239, 20.042], [3.848, 2.623, 23.646], [3.848, 1.184, 22.121], [4.068, 7.183, 18.2], [7.349, 7.872, 23.647], [2.097, 5.024, 21.637], [2.098, 9.02, 23.221], [0.431, 4.197, 16.177], [3.942, 1.004, 20.117], [0.347, 6.434, 22.119], [5.599, 9.02, 23.222], [0.347, 1.184, 22.12], [2.098, 7.55, 21.828], [3.848, 10.314, 23.596], [7.187, 8.967, 11.971], [2.979, 4.043, 14.342], [2.126, 1.643, 19.41], [2.148, 10.315, 18.734], [7.347, 1.184, 22.121], [3.848, 6.435, 22.119], [5.584, 10.075, 19.584], [6.965, 4.45, 16.708], [2.174, 7.981, 17.813], [2.388, 10.311, 16.543], [5.194, 9.615, 14.421], [6.221, 8.019, 10.291], [9.694, 1.573, 12.772], [1.679, 1.964, 17.384], [0.955, 0.387, 11.531], [9.801, 8.787, 11.499], [1.485, 6.67, 14.582], [6.161, 3.074, 15.117], [3.026, 3.608, 16.348], [5.262, 3.297, 17.535], [4.309, 0.86, 15.634], [5.612, 8.158, 17.404], [0.39, 6.453, 16.613], [9.052, 9.876, 13.676], [2.064, 4.95, 12.664], [3.207, 1.292, 10.904], [2.555, 5.521, 17.62]]}, "notes_on_the_results": {"known_limit": "Where our DFT code holds a lanthanide's 4f shell in the core, it uses pslibrary's PAW files with an added f projector. That projector was set by agreement with VASP, so a repeat in VASP isn't wholly independent. "}, "run_times": ["melt and quench of 2 cells with the learned potential PET-MAD, 64 runs (164 atoms): 3,929 to 6,379 s each on 4 vCPUs (AMD EPYC).", "r²SCAN relaxation in our DFT code, 128 runs (164 atoms): 197 to 1,053 s each on 16 vCPUs (AMD EPYC, Intel Xeon).", "HSE06 single point in our DFT code, 4 runs (164 atoms): 778 to 956 s each on 16 vCPUs (AMD EPYC, Intel Xeon)."]}